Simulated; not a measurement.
{"formula": "CsNaSi2O5", "space_group": "Pna2_1", "property": "Bader charges", "method": {"name": "r²SCAN, with Bader's analysis of the density", "program": "our DFT code", "known_error": "In our tests on over 100 crystals, our DFT code's and VASP's mean charges of an element differed by 0.01 e in the median, and by about 0.3 e at most, in perchlorates, where our DFT code's match a calculation with all the electrons."}, "notes": ["Sites are numbered by element in the order of the structure's list, and are given only where an element's atoms differ by 0.05 e or more.", "A Bader charge is not an oxidation state: in a salt it's usually smaller, and in an alloy it also counts how the atoms share the space.", "Our own script averages the atoms' charges, and gives any maximum of the density on a bond between two like atoms of a non-metal or metalloid to those atoms.", "The remaining notes are on the crystal's structure and ground state.", "The gap in r²SCAN is typically 20 to 30% too narrow, by our tests."], "structure": {"cell": {"a": 17.175, "b": 4.923, "c": 13.379}, "sites": [["Cs", "4a", 0.0172, 0.2439, 0], ["Cs", "4a", 0.2336, 0.7337, 0.3617], ["Na", "4a", 0.0959, 0.2453, 0.2688], ["Na", "4a", 0.1543, 0.739, 0.092], ["Si", "4a", 0.0255, 0.2753, 0.7198], ["Si", "4a", 0.1045, 0.7686, 0.8161], ["Si", "4a", 0.1452, 0.2224, 0.5445], ["Si", "4a", 0.2243, 0.7166, 0.641], ["O", "4a", 0.034, 0.5852, 0.7659], ["O", "4a", 0.063, 0.8078, 0.2154], ["O", "4a", 0.0655, 0.2833, 0.6085], ["O", "4a", 0.0805, 0.0854, 0.7916], ["O", "4a", 0.1171, 0.723, 0.931], ["O", "4a", 0.1325, 0.2673, 0.4296], ["O", "4a", 0.1691, 0.9057, 0.5692], ["O", "4a", 0.1874, 0.3013, 0.1452], ["O", "4a", 0.1844, 0.7084, 0.7523], ["O", "4a", 0.2159, 0.4067, 0.5944]], "relaxed_in": "r²SCAN", "starting_structure": "a measured one from the Crystallography Open Database"}, "values": {"mean_charges_e": {"Cs": 0.88, "Na": 0.89, "Si": 3.32, "O": -1.68}, "charges_of_unlike_sites_e": {"O1": -1.71, "O2": -1.65, "O3": -1.71, "O4": -1.71, "O5": -1.64, "O6": -1.64, "O7": -1.71, "O8": -1.65, "O9": -1.71, "O10": -1.71}, "mean_basin_volumes_Å3": {"Cs": 35.7, "Na": 9.0, "Si": 2.8, "O": 18.2}}, "ground_state": {"method": "r²SCAN", "program": "our DFT code", "energy_above_hull_meV_per_atom": 0, "magnetic_order": "none"}, "run_times": {"this_property": ["Our DFT code, r²SCAN single point with Bader charges (72 atoms, 40 k-points): 83 s on 16 vCPUs (AMD EPYC)."]}}